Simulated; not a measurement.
{"formula": "Ti8ON7", "space_group": "Fm-3m", "property": "core-level shift in X-ray photoemission", "of": {"line": "Ti 2p", "reference": "titanium, in space group 194"}, "method": {"name": "r²SCAN without spin–orbit coupling, with a core electron lifted to the Fermi level on one atom in a supercell of 64 atoms, and the valence electrons relaxed (ΔSCF). Our own script subtracts the reference crystal's result", "program": "VASP 6.6.1", "known_error": "In our tests on 43 lines of metals it missed the measured shifts by 0.3 eV on average, and Pd's and Pt's in intermetallics were about 0.6 too high."}, "notes": ["The sites of Ti are numbered as the structure lists them, and a value without a site is the mean over its atoms.", "A positive shift is a higher binding energy than the reference's. The initial-state part is from the level's depth in the ground state, and the screening part is positive where the hole is screened less well than in the reference. Satellites, vibrations and surfaces are left out.", "The level's depth is from the crystal's own cell, and the screening part from two runs of the supercell with the same settings, with the hole and without. There the hole's atom is a species of its own, and the others may have softer PAW files.", "The reference was calculated at its measured structure."], "values": {"binding_energy_from_the_fermi_level_eV": 454.75, "binding_energy_shift_eV": 0.95, "initial_state_part_eV": 1.03, "screening_part_eV": -0.08, "binding_energy_from_the_fermi_level_by_site_eV": {"Ti1": 454.8, "Ti2": 454.73}, "binding_energy_shift_by_site_eV": {"Ti1": 1.0, "Ti2": 0.93}, "initial_state_part_by_site_eV": {"Ti1": 1.15, "Ti2": 0.99}, "screening_part_by_site_eV": {"Ti1": -0.15, "Ti2": -0.06}, "counted_from": "the Fermi level", "reference_counted_from": "the Fermi level"}, "structure": {"cell": {"a": 8.483}, "sites": [["Ti", "8c", 0.25, 0.25, 0.25], ["Ti", "24e", 0.2612, 0, 0], ["O", "4a", 0, 0, 0], ["N", "4b", 0.5, 0.5, 0.5], ["N", "24d", 0, 0.25, 0.25]], "relaxed_in": "r²SCAN", "starting_structure": "an ordered model of a disordered alloy, made by putting other elements into a structure from the Materials Project or the Crystallography Open Database and relaxing it with the learned potential PET-OMat"}, "ground_state": {"method": "r²SCAN", "program": "our DFT code", "energy_above_hull_meV_per_atom": 2, "magnetic_order": "none"}, "run_times": {"this_property": ["VASP, r²SCAN ground state with its core levels, 2 runs: 37 s (2 atoms, 6,776 k-points) and 2.9 min (16 atoms, 9×9×9 k-mesh) on 16 vCPUs (AMD EPYC).", "VASP, r²SCAN ΔSCF core-level binding energy from a ground state and a core-hole run, 3 runs: from 8.3 min (36 atoms, 4×4×4 k-mesh) to 14 min (64 atoms, 54 k-points) on 16 vCPUs, summing to 34 min.", "Together these used 9.9 vCPU-hours.", "Its runs, timed or not, include those on its reference."]}}